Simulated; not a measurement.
{"formula": "VMn2Fe5", "space_group": "I4/mmm", "property": "electric field gradients and quadrupole couplings", "method": {"name": "r²SCAN", "program": "dft", "known_error": "In our tests on 74 crystals, none a known magnet or with a U, 83 quadrupole couplings lay typically 10% from the measured ones, but small ones can be far off, and in four salts with nearly degenerate d orbitals Fe's Mössbauer splittings were mostly 1.6 to 3 times too large."}, "notes": ["The gradients are for atoms at rest. Vzz is the tensor's principal value of largest size. A coupling is the size of eQVzz/h, for the isotope's tabulated quadrupole moment Q (Stone, IAEA, INDC(NDS)-0833, 2021). A site's number counts its element's sites in the structure's order.", "The gradients are those of the magnetic state, whose order, uneven filling of the orbitals or slight distortion can give a site a gradient or an asymmetry that the structure's symmetry forbids. Where it makes a site's atoms differ, the largest is given. An NQR line leaves out the hyperfine field of that order, which would split it.", "The remaining notes are on the crystal's structure and ground state.", "r²SCAN puts the magnetic metals Cr, Fe and Co too low in energy beside many of their compounds, so one that has been made can seem unstable, most of all where that element is among its competing phases.", "r²SCAN can give a metal moments that are too large, or that the real one lacks, and can choose the wrong order."], "caution": "Some of these results are doubtful; see the notes after them.", "structure": {"cell": {"a": 4.062, "c": 11.98}, "sites": [["V", "2a", 0, 0, 0], ["Mn", "4e", 0, 0, 0.2516], ["Fe", "2b", 0, 0, 0.5], ["Fe", "8g", 0, 0.5, 0.1185]], "relaxed_in": "r²SCAN", "starting_structure": "a calculated one from the Alexandria database"}, "values": {"sites": {"V": {"Vzz_1e21_V_per_m2": 0.26, "asymmetry": 0.0, "Vzz_axis": "along c", "isotope": "51V", "quadrupole_coupling_size_MHz": 0.328, "highest_NQR_line_MHz": 0.07}, "Mn": {"Vzz_1e21_V_per_m2": 0.52, "asymmetry": 0.0, "isotope": "55Mn", "quadrupole_coupling_size_MHz": 4.12, "highest_NQR_line_MHz": 1.24}, "Fe1": {"Vzz_1e21_V_per_m2": -1.84, "asymmetry": 0.0}, "Fe2": {"Vzz_1e21_V_per_m2": 2.2, "asymmetry": 0.7}}}, "ground_state": {"method": "r²SCAN", "program": "dft", "energy_above_hull_meV_per_atom": 125, "magnetic_order": "ferrimagnetic"}, "notes_on_the_results": {"notes": ["By Löwdin's projections, V's d orbitals hold 3.93 electrons, and dxy + dx²−y² − (dxz + dyz)/2 − dz² is +0.01, with z along the axis of Vzz. These counts move charge from anions to cations, so they compare only between sites with like neighbours, and to about 0.03 electron. A positive imbalance makes Vzz more positive, but uneven p orbitals, which aren't counted, often outweigh it.", "At Mn, Fe1 and Fe2, a coarser mesh of k-points may change the gradient by up to a quarter, or by 0.04 × 10²¹ V/m² where it is small."]}, "run_times": {"this_property": ["r²SCAN single point with electric field gradients, 2 runs (8 atoms, spin-polarised): 40 s (1,944 k-points) and 92 s (4,000 k-points) on 16 vCPUs (AMD EPYC).", "r²SCAN single point (8 atoms, 864 k-points, spin-polarised): 1.9 min on 4 vCPUs (AMD EPYC).", "Together these used 43 vCPU-minutes."]}}